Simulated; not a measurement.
{"formula": "HfTi3Sb2", "space_group": "Pmc2_1", "property": "electric field gradients and quadrupole couplings", "method": {"name": "r²SCAN", "program": "dft", "known_error": "In our tests on 74 crystals, none a known magnet or with a U, 83 quadrupole couplings lay typically 10% from the measured ones, but small ones can be far off, and in four salts with nearly degenerate d orbitals Fe's Mössbauer splittings were mostly 1.6 to 3 times too large."}, "notes": ["The gradients are for atoms at rest. Vzz is the tensor's principal value of largest size. A coupling is the size of eQVzz/h, for the isotope's tabulated quadrupole moment Q (Stone, IAEA, INDC(NDS)-0833, 2021). A site's number counts its element's sites in the structure's order.", "Spin–orbit coupling is left out, which can move the gradients at and beside Hf and Sb. In our tests it moved some heavy elements' by next to nothing, and Bi's in Bi₂Se₃ by over half.", "The gradients are those of the magnetic state, whose order, uneven filling of the orbitals or slight distortion can give a site a gradient or an asymmetry that the structure's symmetry forbids. Where it makes a site's atoms differ, the largest is given. An NQR line leaves out the hyperfine field of that order, which would split it."], "caution": "Some of these results are doubtful; see the notes after them.", "structure": {"cell": {"a": 3.756, "b": 8.75, "c": 7.12}, "sites": [["Hf", "2a", 0, 0.0783, 0], ["Ti", "2a", 0, 0.3151, 0.4378], ["Ti", "2b", 0.5, 0.1872, 0.6893], ["Ti", "2b", 0.5, 0.4244, 0.1242], ["Sb", "2a", 0, 0.3884, 0.8246], ["Sb", "2b", 0.5, 0.1212, 0.3017]], "relaxed_in": "r²SCAN", "starting_structure": "a calculated one from the Alexandria database"}, "values": {"sites": {"Hf": {"Vzz_1e21_V_per_m2": 8.71, "asymmetry": 0.74, "isotope": "177Hf", "quadrupole_coupling_size_MHz": 710, "highest_NQR_line_MHz": 143}, "Ti1": {"Vzz_1e21_V_per_m2": -1.97, "asymmetry": 1.0, "isotope": "49Ti", "quadrupole_coupling_size_MHz": 11.8, "highest_NQR_line_MHz": 2.25}, "Ti2": {"Vzz_1e21_V_per_m2": -2.21, "asymmetry": 0.84, "isotope": "49Ti", "quadrupole_coupling_size_MHz": 13.2, "highest_NQR_line_MHz": 2.61}, "Ti3": {"Vzz_1e21_V_per_m2": -2.31, "asymmetry": 0.61, "isotope": "49Ti", "quadrupole_coupling_size_MHz": 13.8, "highest_NQR_line_MHz": 2.84}, "Sb1": {"Vzz_1e21_V_per_m2": 5.58, "asymmetry": 1.0, "isotope": "121Sb", "quadrupole_coupling_size_MHz": 73.2, "highest_NQR_line_MHz": 19.4}, "Sb2": {"Vzz_1e21_V_per_m2": 6.18, "asymmetry": 0.11, "Vzz_axis": "at 76° to its shortest bond (to Ti)", "isotope": "121Sb", "quadrupole_coupling_size_MHz": 81.2, "highest_NQR_line_MHz": 24.3}}}, "ground_state": {"method": "r²SCAN", "program": "dft", "energy_above_hull_meV_per_atom": 24, "magnetic_order": "antiferromagnetic"}, "notes_on_the_results": {"notes": ["By Löwdin's projections, Sb1's p orbital along the axis of Vzz holds 1.30 electrons, and the two across it 1.29 each on average; Sb2's p orbital along the axis of Vzz holds 1.27 electrons, and the two across it 1.27 each on average. These counts move charge from anions to cations, so they compare only between sites with like neighbours, and to about 0.03 electron. In our tests an imbalance of under 0.2 electron followed the gradient poorly.", "At Hf, Ti1, Ti2 and Ti3, a coarser mesh of k-points may change the gradient by up to a quarter, or by 0.04 × 10²¹ V/m² where it is small.", "Where the asymmetry is near 1, Vzz's sign and axis say little.", "The remaining notes are on the crystal's structure and ground state.", "DFT often gives a metal weak moments that the real one lacks, so this one's may not be real."]}, "run_times": {"this_property": ["r²SCAN single point with electric field gradients, 2 runs (24 atoms, spin-polarised): 11 min (200 k-points) and 11 min (420 k-points) on 16 vCPUs (Intel Xeon).", "r²SCAN single point (24 atoms, 240 k-points, spin-polarised): 11 min on 16 vCPUs (Intel Xeon).", "Together these used 8.7 vCPU-hours."]}}